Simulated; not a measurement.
{"formula": "Zn3P2S8", "space_group": "P-4n2", "property": "relaxed structure and ground state", "method": {"name": "B3LYP", "program": "dft", "in_general": "The crystal is relaxed with density functional theory in a plane-wave PAW code, using B3LYP, a hybrid functional that was fitted to molecules, with a fifth of exact exchange, with spin. DFT starts from a learned potential's guess (PET-MAD or PET-OMat) where that lies near the starting structure, and from the starting structure too where the guess goes far. A few collinear magnetic orders are tried wherever a moment survives, and the relaxation keeps the starting symmetry unless such an order lowers it. All this is at 0 K, for perfectly ordered crystals, without zero-point energy, spin–orbit coupling, a Hubbard U or long-range dispersion forces. Here r²SCAN relaxes each crystal first and searches its magnetic orders. B3LYP then relaxes it again on a coarser k-mesh, and its energy is corrected to the usual mesh by the change that r²SCAN shows between the two. In HSE06, where we tested it, that leaves an error of about 2 meV per atom in an insulator, and up to 20 in a metal. Where both functionals give a crystal no moments and a gap of over 0.15 eV, and r²SCAN shows that the coarser mesh displaces its structure, that is corrected in the same way."}, "values": {"volume_Å3_per_atom": 23.09, "density_g_per_cm3": 2.85, "formation_energy_eV_per_atom": -0.565, "band_gap_eV": 3.68, "least_direct_gap_eV": 3.68, "magnetic_order": "none"}, "structure": {"cell": {"a": 8.035, "c": 9.3}, "sites": [["Zn", "2a", 0, 0, 0], ["Zn", "4h", 0, 0.5, 0.0155], ["P", "4f", 0.2417, 0.2583, 0.25], ["S", "8i", 0.0297, 0.7499, 0.8622], ["S", "8i", 0.0363, 0.2402, 0.3754]], "relaxed_in": "B3LYP", "starting_structure": "a measured one from the Crystallography Open Database", "before_relaxation": {"space_group": "P-4n2", "cell": {"a": 7.823, "c": 9.053}, "sites": [["Zn", "2a", 0, 0, 0], ["Zn", "4h", 0, 0.5, 0.0191], ["P", "4f", 0.2446, 0.2554, 0.25], ["S", "8i", 0.0216, 0.747, 0.8615], ["S", "8i", 0.0325, 0.234, 0.374]]}}, "measured": ["Measured at an unlisted temperature: a = 7.823 Å and c = 9.053 Å (Jörgens et al., Zeitschrift für anorganische und allgemeine Chemie 628, 1765, 2002; COD 1531661). The relaxed volume is 8.4% larger. In the measured cell, the relaxed fractional coordinates put every atom within 0.07 Å of its measured place."], "notes_on_the_results": {"notes": ["Relaxed Zn₃P₂S₈: space group P-4n2, 26 atoms in the primitive cell, 23.09 Å³ per atom, 2.85 g/cm³", "Neighbours: Zn1 has 4 S at 2.40 Å [ZnS₄ tetrahedron, angles 107 to 115°]. Zn2 has 4 S (2 at 2.34 and 2 at 2.47 Å) [ZnS₄ tetrahedron, angles 104 to 129°]. P has 4 S (2 at 2.03 and 2 at 2.11 Å). S1 has 1 P at 2.11 Å and 2 Zn at 2.40 and 2.47 Å. S2 has 1 P at 2.03 Å and 1 Zn at 2.34 Å (P–S–Zn 107°).", "Formation energy: −0.565 eV per atom, from hcp Zn (space group P6_3/mmc), black P (space group Cmce; measured enthalpies usually start from red P or else from white P, which lies higher) and orthorhombic S₈ (space group Fddd).", "Magnetism: no moments.", "r²SCAN had relaxed the crystal to 21.47 Å³ per atom.", "Band gap (B3LYP): 3.68 eV, direct, at Γ. On this structure r²SCAN's gap is 2.72 eV, and direct."]}, "run_times": {"this_calculation": ["The learned potential PET-MAD, first guess at the structure, which DFT may not use (26 atoms): 10 s on 4 vCPUs (AMD EPYC).", "r²SCAN single point, 4 runs (26 atoms): from 14 s (8 k-points) to 33 s (3×3×3 k-mesh, spin-polarised) on 4 vCPUs (AMD EPYC), summing to 98 s.", "r²SCAN relaxation (26 atoms, 3×3×3 k-mesh, 5 steps): 11 s on 16 vCPUs (AMD EPYC).", "B3LYP relaxation (26 atoms, 8 k-points, 7 steps): 76 s on 16 vCPUs (Intel Xeon).", "r²SCAN single point with band energies (26 atoms, 3×3×3 k-mesh, bands at 52 k-points): 29 s on 16 vCPUs (AMD EPYC).", "r²SCAN single point with band energies (26 atoms, 3×3×3 k-mesh, bands at 5 k-points): 13 s on 4 vCPUs (AMD EPYC).", "B3LYP single point with band energies (26 atoms, 3×3×3 k-mesh, bands at 1 k-point): 61 s on 16 vCPUs (Intel Xeon).", "Together these used 55 vCPU-minutes."]}}